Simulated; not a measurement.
{"formula": "SrCl2", "space_group": "Fm-3m", "property": "the elastic constants, and the bulk, shear and Young's moduli", "method": {"name": "small strains, starting from the crystal as relaxed in r²SCAN+D3", "program": "our DFT code", "run_in": "r²SCAN+D3", "as_run": ["Our DFT code strained the relaxed crystal, in r²SCAN+D3."], "in_general": "The cell is strained slightly along each independent direction, its atoms are relaxed, and the elastic constants are read from the stresses, in the ground state's own method and magnetic order. The moduli are Hill's means for a dense polycrystal at 0 K. They say how a perfect crystal gives at first, and nothing of when it yields or breaks. Our DFT code, VASP or ABINIT gives the forces and stresses, and our own scripts fit the constants to them. Outside our DFT code they also relax the atoms, and they correct VASP's stress for its cutoff."}, "notes": ["Our DFT code strained the relaxed crystal, in r²SCAN+D3."], "structure": {"cell": {"a": 6.955}, "sites": [["Sr", "4a", 0, 0, 0], ["Cl", "8c", 0.25, 0.25, 0.25]], "relaxed_in": "r²SCAN+D3", "starting_structure": "a measured one from the Crystallography Open Database"}, "values": {"bulk_modulus_in_GPa": 39, "shear_modulus_in_GPa": 16, "Young's_modulus_in_GPa": 42}, "notes_on_the_results": {"notes": ["Elastic constants in GPa (atoms relaxed under strains of about 1%): C₁₁ = 76.7, C₁₂ = 20.6, C₄₄ = 10.4.", "A polycrystal, by Hill's mean: bulk modulus 39.3 GPa, shear modulus 15.7 GPa, Young's modulus 41.6 GPa, Poisson's ratio 0.32."]}, "run_times": {"this_calculation": ["Our DFT code, r²SCAN+D3 relaxation in a fixed cell for the elastic constants, 2 runs (3 atoms, 6×6×6 k-mesh, 3 steps): 5 s each on 4 vCPUs (AMD EPYC)."]}}